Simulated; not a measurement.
{"series": "Capture at the levels of P_C–v_Si in 4H-SiC", "what_changes": "the charge", "about": "These values are gathered from the members' own records, and the series may have further members that aren't given here. A pair of members is compared in the methods that have both. The methods disagree on it if two put it in opposite orders, each by more than any stated margin, and it's otherwise too close to tell if one is within that margin. Signs are counted likewise. A percentage is null where the mean size is within the margin. Agreement between methods doesn't show that they're right.", "quantities": [{"quantity": "the level above the valence band, in eV", "methods_and_checks": ["DFT, in supercells of 120 to 224 sites, with the screened hybrid HSE06, r²SCAN with 1/ε∞ of exact exchange (DD-r²SCAN), the middle-range hybrid HISS and plain r²SCAN. Each has its own band edges and its own curves, along the line between the two charges' minima. A small v is a vacancy. HSE06's levels passed their lab check, missing 55 measured ones, mostly in Si, Ge and GaN, by 0.13 eV on average (10% of the gap), while HISS's and r²SCAN's failed it. HSE06's differences within a host missed by 0.14 eV, nearly their own mean size, its only three in oxides were about 0.4 eV too shallow, and no gate oxide or silicon nitride was checked."], "members": [{"member": "(-1/-2)", "note": "It lies on the hexagonal site of Si and the quasi-cubic site of C. Its own record has further notes. The search for starts, in HSE06 or r²SCAN, met a state well under its own lowest P_C–v_Si(-1), at this charge or another, in which the host had rearranged further or another defect had formed. That state wasn't taken as a start.", "HSE06": 2.64, "DD-r²SCAN": 2.64, "HISS": 2.69, "r²SCAN": 2.16}, {"member": "(-2/-3)", "note": "It lies on the hexagonal site of C and the quasi-cubic site of Si. Its own record has further notes.", "HSE06": 2.82, "DD-r²SCAN": 2.95, "HISS": 3.08, "r²SCAN": 2.5}], "agreement": {"margin": 0.03, "all methods": {"on_each_member's_sign": {"agree": 2, "disagree": 0}, "on_each_pair's_order": {"agree": 1, "disagree": 0}}, "DD-r²SCAN against HSE06": {"on_each_member's_sign": {"agree": 2, "disagree": 0}, "on_each_pair's_order": {"agree": 1, "disagree": 0}, "mean_difference": 0.065, "mean_absolute_difference_as_percent_of_the_mean_size": 2.4, "mean_absolute_difference_in_changes_between_members_as_percent_of_their_mean_size": 72.2}, "HISS against HSE06": {"on_each_member's_sign": {"agree": 2, "disagree": 0}, "on_each_pair's_order": {"agree": 1, "disagree": 0}, "mean_difference": 0.155, "mean_absolute_difference_as_percent_of_the_mean_size": 5.7, "mean_absolute_difference_in_changes_between_members_as_percent_of_their_mean_size": 116.7}, "r²SCAN against HSE06": {"on_each_member's_sign": {"agree": 2, "disagree": 0}, "on_each_pair's_order": {"agree": 1, "disagree": 0}, "mean_difference": -0.4, "mean_absolute_difference_as_percent_of_the_mean_size": 14.7, "mean_absolute_difference_in_changes_between_members_as_percent_of_their_mean_size": 88.9}}}, {"quantity": "the mean of the two charges' relaxation energies, in eV", "methods_and_checks": ["DFT, in supercells of 120 to 224 sites, with the screened hybrid HSE06, r²SCAN with 1/ε∞ of exact exchange (DD-r²SCAN), the middle-range hybrid HISS and plain r²SCAN. Each has its own band edges and its own curves, along the line between the two charges' minima. A small v is a vacancy. These missed their lab check: 20 in HSE06, mostly in GaN, were too large by 0.17 eV on average (53% of their mean), as an offset and not a factor, though changes within a host were good to 28%."], "members": [{"member": "(-1/-2)", "note": "It lies on the hexagonal site of Si and the quasi-cubic site of C. Its own record has further notes.", "HSE06": 0.54, "DD-r²SCAN": 0.53, "HISS": 0.95, "r²SCAN": 0.45}, {"member": "(-2/-3)", "note": "It lies on the hexagonal site of C and the quasi-cubic site of Si. Its own record has further notes.", "HSE06": 0.33, "DD-r²SCAN": 0.33, "HISS": 0.41, "r²SCAN": 0.3}], "agreement": {"margin": 0.03, "all methods": {"on_each_member's_sign": {"agree": 2, "disagree": 0}, "on_each_pair's_order": {"agree": 1, "disagree": 0}}, "DD-r²SCAN against HSE06": {"on_each_member's_sign": {"agree": 2, "disagree": 0}, "on_each_pair's_order": {"agree": 1, "disagree": 0}, "mean_difference": -0.005, "mean_absolute_difference_as_percent_of_the_mean_size": 1.1, "mean_absolute_difference_in_changes_between_members_as_percent_of_their_mean_size": 4.8}, "HISS against HSE06": {"on_each_member's_sign": {"agree": 2, "disagree": 0}, "on_each_pair's_order": {"agree": 1, "disagree": 0}, "mean_difference": 0.245, "mean_absolute_difference_as_percent_of_the_mean_size": 56.3, "mean_absolute_difference_in_changes_between_members_as_percent_of_their_mean_size": 157.1}, "r²SCAN against HSE06": {"on_each_member's_sign": {"agree": 2, "disagree": 0}, "on_each_pair's_order": {"agree": 1, "disagree": 0}, "mean_difference": -0.06, "mean_absolute_difference_as_percent_of_the_mean_size": 13.8, "mean_absolute_difference_in_changes_between_members_as_percent_of_their_mean_size": 28.6}}}, {"quantity": "the classical barrier to capturing an electron, in eV, where the level is in the gap and the curves give one under 2.5", "methods_and_checks": ["DFT, in supercells of 120 to 224 sites, with the screened hybrid HSE06, r²SCAN with 1/ε∞ of exact exchange (DD-r²SCAN), the middle-range hybrid HISS and plain r²SCAN. Each has its own band edges and its own curves, along the line between the two charges' minima. A small v is a vacancy. These missed their lab check: half of 16 in HSE06 were 0.12 to 2.3 eV where the measured activation energy is under 0.09, so a high one doesn't show that the real capture is slow."], "members": [{"member": "(-1/-2)", "note": "It lies on the hexagonal site of Si and the quasi-cubic site of C. Its own record has further notes.", "HSE06": 0.0, "DD-r²SCAN": 0.04, "HISS": 0.01, "r²SCAN": 0.0}, {"member": "(-2/-3)", "note": "It lies on the hexagonal site of C and the quasi-cubic site of Si. Its own record has further notes.", "HSE06": 0.0, "DD-r²SCAN": 0.03, "HISS": 0.02, "r²SCAN": 0.03}], "agreement": {"margin": 0.03, "all methods": {"on_each_member's_sign": {"agree": 0, "disagree": 0, "too_close_to_tell": 2}, "on_each_pair's_order": {"agree": 0, "disagree": 0, "too_close_to_tell": 1}}, "DD-r²SCAN against HSE06": {"on_each_member's_sign": {"agree": 0, "disagree": 0, "too_close_to_tell": 2}, "on_each_pair's_order": {"agree": 0, "disagree": 0, "too_close_to_tell": 1}, "mean_difference": 0.035, "mean_absolute_difference_as_percent_of_the_mean_size": null, "mean_absolute_difference_in_changes_between_members_as_percent_of_their_mean_size": null}, "HISS against HSE06": {"on_each_member's_sign": {"agree": 0, "disagree": 0, "too_close_to_tell": 2}, "on_each_pair's_order": {"agree": 0, "disagree": 0, "too_close_to_tell": 1}, "mean_difference": 0.015, "mean_absolute_difference_as_percent_of_the_mean_size": null, "mean_absolute_difference_in_changes_between_members_as_percent_of_their_mean_size": null}, "r²SCAN against HSE06": {"on_each_member's_sign": {"agree": 0, "disagree": 0, "too_close_to_tell": 2}, "on_each_pair's_order": {"agree": 0, "disagree": 0, "too_close_to_tell": 1}, "mean_difference": 0.015, "mean_absolute_difference_as_percent_of_the_mean_size": null, "mean_absolute_difference_in_changes_between_members_as_percent_of_their_mean_size": null}}}]}